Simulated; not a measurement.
{"formula": "Zr4FeNiAs2", "space_group": "Pm", "property": "altermagnetism and spin splitting", "method": {"name": "r²SCAN", "program": "dft", "known_error": "Its classing of a given order agreed with a second analysis for all 137 antiferromagnets in our tests, so it is as sure as the calculated order and structure."}, "notes": ["In the calculated order, spins are opposed in half of the Fe–Fe pairs at 3.72 Å and in all at 5.37 Å. The real crystal's pattern can be another.", "The remaining notes are on the crystal's structure and ground state.", "r²SCAN puts the magnetic metals Cr, Fe and Co too low in energy beside many of their compounds, so one that has been made can seem unstable, most of all where that element is among its competing phases.", "r²SCAN can give a metal moments that are too large, or that the real one lacks, and can choose the wrong order."], "caution": "The crystal's structure or ground state is in some doubt; see the notes after the results.", "structure": {"cell": {"a": 5.372, "b": 3.719, "c": 7.622, "beta": 110.08}, "sites": [["Zr", "1a", 0, 0, 0], ["Zr", "1a", 0.4718, 0, 0.483], ["Zr", "1b", 0.0643, 0.5, 0.6452], ["Zr", "1b", 0.5426, 0.5, 0.1292], ["Fe", "1a", 0.3911, 0, 0.8585], ["Ni", "1b", 0.1363, 0.5, 0.2768], ["As", "1a", 0.9063, 0, 0.3534], ["As", "1b", 0.6356, 0.5, 0.7751]], "relaxed_in": "r²SCAN", "starting_structure": "a calculated one from the Open Quantum Materials Database"}, "values": {"is_altermagnet": false, "largest_spin_moment_within_a_sphere_μB": 2.08}, "ground_state": {"method": "r²SCAN", "program": "dft", "energy_above_hull_meV_per_atom": 67, "magnetic_order": "antiferromagnetic"}, "notes_on_the_results": {"notes": ["It isn't an altermagnet, since a translation takes one spin's atoms to the other's, which makes the two spins' bands the same at every k-point. None of the orders that were searched is one.", "The remaining notes are on the crystal's structure and ground state.", "In its magnetic order, a distortion shifts atoms by up to 0.04 Å, which is averaged out in the structure that is given."]}}